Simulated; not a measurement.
{"formula": "Ba3MgNb2O9", "space_group": "P-3m1", "property": "the electronic and static permittivities, Born charges and optical vibrations at Γ", "method": {"name": "the dielectric response, starting from the crystal as relaxed in revPBE", "program": "our DFT code", "run_in": "revPBE", "as_run": ["Our DFT code calculated the response to a field and the vibrations at Γ by perturbation theory in revPBE, for the relaxed crystal."], "by_quantity": ["birefringence: revPBE, of the electrons alone, at long wavelengths; in size", "refractive index: revPBE, of the electrons alone, at long wavelengths"], "in_general": "Perturbation theory gives the electronic permittivity and, except in most magnets, the Born charges. Where it can't take the ground state's functional, another stands in. Harmonic vibrations give the ions' part. Against measurements, r²SCAN's electronic permittivity was typically 5% off (HSE06's 2%), at worst 31% high or 66% low, and the top frequency 3%. Across 120 crystals, r²SCAN's static permittivity was typically 4% off below 20, and 21% above. Our DFT code gives the electrons' response and force constants. A repeat uses VASP. Our own scripts take slopes where runs give only forces or Berry phases, impose symmetry and sum rules, find the modes, and apply Gonze and Lee's formulas."}, "notes": ["Our DFT code calculated the response to a field and the vibrations at Γ by perturbation theory in revPBE, for the relaxed crystal."], "values": {"electronic_permittivity": 4.79, "static_permittivity": 79.3, "refractive_index": 2.188, "birefringence": 0.045, "lowest_optical_vibration_at_Γ_in_cm⁻¹": 86, "highest_vibration_at_Γ_without_the_longitudinal_shift_in_cm⁻¹": 743, "highest_vibration_at_Γ_with_the_longitudinal_shift_in_cm⁻¹": 744}, "structure": {"cell": {"a": 5.867, "c": 7.199}, "sites": [["Ba", "1a", 0, 0, 0], ["Ba", "2d", "1/3", "2/3", 0.3302], ["Mg", "1b", 0, 0, 0.5], ["Nb", "2d", "1/3", "2/3", 0.8208], ["O", "3e", 0.5, 0, 0], ["O", "6i", 0.1726, 0.8274, 0.6755]], "relaxed_in": "revPBE", "starting_structure": "a measured one from the Crystallography Open Database"}, "notes_on_the_results": {"notes": ["Electronic permittivity ε∞, with the ions held: 4.85 in the plane of a and b and 4.66 along c, with a mean of 4.79. Well below the gap and above the vibrations, the mean gives a refractive index of 2.188, and the birefringence is 0.045, with the lower index for a field along c.", "Born charges in e, as means over directions: Ba1 +2.74 (principal values +1.96, +3.13 and +3.13), Ba2 +2.82 (principal values +2.64, +2.64 and +3.17), Mg +2.94, Nb +6.52, O1 −2.97 (principal values −5.26, −1.86 and −1.80), O2 −2.57 (principal values −3.73, −1.99 and −1.99).", "Static permittivity, with the ions free and the cell held: 101 in the plane of a and b and 35.9 along c, with a mean of 79.3. Of the 74.6 that the ions add to the mean, 30.7 comes from the vibration at 103 cm⁻¹ (kinetic energy 52% O and 46% Ba), 22.3 from that at 94 cm⁻¹ (75% Ba and 24% O) and 6.18 from that at 163 cm⁻¹ (67% O and 28% Nb). The lowest vibration that adds 0.1 or more is at 86 cm⁻¹ (95% Ba), and adds 1.47. The polar vibrations' mean frequency, weighted by what each adds and taken over inverse squares, is 108 cm⁻¹.", "Optical vibrations at Γ, without the longitudinal shift, run from 86 to 743 cm⁻¹, and number 42. The lowest one's kinetic energy is 95% Ba, and the highest one's 94% O. With the field that a long polar wave brings, the highest frequency in any direction is 744 cm⁻¹."]}, "run_times": {"this_calculation": ["Our DFT code, revPBE DFPT Γ-point phonons, permittivity and Born charges with their ground state (15 atoms, 100 k-points, 100-point k-mesh for the density and further k-points of its own for the field's response): 19 s on 16 vCPUs (AMD EPYC)."]}}